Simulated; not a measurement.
{"formula": "C12H12CdCl2N2O2", "space_group": "P-1", "property": "point defect", "of": {"defect": "S on O's site"}, "method": {"name": "HSE06 supercell at one k-point, with the atoms held where r²SCAN+rVV10 left them after a search in PBEsol, and corrected for its size", "program": "VASP 6.6.1, with our DFT code for the band gap and the permittivities, and pydefect 0.10.1 for the correction"}, "notes": ["Charges from +2 to −2 were calculated, in a supercell of 124 atoms whose images lie 10.4 Å apart. There, at one mean-value k-point, away from Γ, VASP relaxed 15 defect structures with PBEsol, and then, with r²SCAN+rVV10, the best at each charge that the defect held. A relaxation stops, often at its first step in the second functional, once it is predicted to gain under 4 meV more in the first or 8 meV in the second, and that gain is counted. One that runs out of steps may have up to 50 meV left. The size correction (after Kumagai and Oba) uses a static permittivity of 3.9 to 5.6 by axis.", "An electron that might trap itself beside it wasn't sought.", "The remaining notes are on the crystal's structure and ground state.", "The gap in r²SCAN+rVV10 is typically 20 to 30% too narrow, by our tests."], "caution": "Some of these results are doubtful; see the notes after them.", "values": {"stable_charges": null, "transition_levels": null}, "structure": {"cell": {"a": 3.853, "b": 7.893, "c": 9.94, "alpha": 84.09, "beta": 82.65, "gamma": 83.68}, "sites": [["N", "2i", 0.0152, 0.2154, 0.8044], ["H", "2i", 0.0288, 0.6018, 0.0533], ["H", "2i", 0.0793, 0.9075, 0.6972], ["H", "2i", 0.1955, 0.5969, 0.766], ["H", "2i", 0.184, 0.41, 0.3173], ["H", "2i", 0.4068, 0.6062, 0.1332], ["H", "2i", 0.3437, 0.7023, 0.5309], ["Cd", "1a", 0, 0, 0], ["C", "2i", 0.0201, 0.5129, 0.7345], ["C", "2i", 0.1206, 0.6152, 0.1507], ["C", "2i", 0.1922, 0.2409, 0.6866], ["C", "2i", 0.2687, 0.9464, 0.6127], ["C", "2i", 0.3564, 0.1147, 0.5943], ["C", "2i", 0.4128, 0.8327, 0.519], ["O", "2i", 0.2223, 0.4048, 0.6365], ["Cl", "2i", 0.4186, 0.178, 0.1001]], "relaxed_in": "r²SCAN+rVV10", "starting_structure": "a measured one from the Crystallography Open Database"}, "ground_state": {"method": "r²SCAN+rVV10", "program": "our DFT code", "energy_above_hull_meV_per_atom": 215, "magnetic_order": "none"}, "notes_on_the_results": {"notes": ["VASP then ran HSE06 on two of the defect's structures and on the perfect cell, with the atoms held. Those are the states that were stable in r²SCAN or might become so, and the hybrid hasn't tested any other charge. The valence-band top is the perfect cell's highest level, moved by r²SCAN's step from its k-point to the true top, and the gap of 3.6 eV is HSE06's by our DFT code.", "Its levels in HSE06 aren't settled, since not every run finished soundly.", "Counting from the valence-band top, the study from r²SCAN+rVV10's energies, in the same gap, has no level in the gap.", "These further numbers aren't settled. HSE06 has only a state at a charge of 0, and so no level."], "on_the_method": {"known_error": "This sort of defect wasn't checked systematically, but donors' levels deeper than 0.1 eV were 0.3 eV from measured ones on average, and anion vacancies' 0.5 eV."}}, "run_times": {"this_property": ["Our DFT code, r²SCAN single point, 2 runs (31 atoms): 6 s (36 k-points) and 13 s (144 k-points) on 16 vCPUs (AMD EPYC).", "Our DFT code, r²SCAN single point with band energies, 3 runs (31 atoms, 36 k-points): from 7 s (bands at 15 k-points) to 15 s (bands at 129 k-points) on 16 vCPUs (AMD EPYC), summing to 31 s.", "Our DFT code, HSE06 single point with band energies (31 atoms, 36 k-points, bands at 2 k-points): 2.0 min on 16 vCPUs (AMD EPYC).", "Our DFT code, r²SCAN single point with band energies (31 atoms, 64 k-points, bands at 4 k-points): 9 s on 16 vCPUs (AMD EPYC).", "Our DFT code, r²SCAN DFPT Γ-point phonons, permittivity and Born charges with their ground state (31 atoms, 36 k-points, further k-points of its own for the field's response): 54 s on 16 vCPUs (AMD EPYC).", "pydefect, finite-size charge corrections, 13 runs: 2 to 3 s each on 4 vCPUs (AMD EPYC), summing to 30 s.", "Its runs, timed or not, include those on the perfect crystal, and the semilocal search for the defect's structures."]}}